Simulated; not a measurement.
{"what": "Modifying a surface, as before an etch: added Cl, on bare Rh(111)", "coverage": "9 Cl atoms in the cell, which is 12.1 per nm², or 3/4 for each (1×1) cell of the unreconstructed face", "series": "The coverage changes, through 1, 3, 4, 6, 9 and 12 in the cell.", "method": "Plane-wave PAW DFT in our DFT code, with a smooth cutoff centred on 570 eV, a shifted 4×4 mesh, a dipole correction, and Gaussian smearing of 0.2 eV, extrapolated to zero. Slabs and gases were relaxed in r²SCAN+rVV10. RPBE and rev-vdW-DF2 are single points on the r²SCAN+rVV10 structures and lattice, and of those only rev-vdW-DF2 has dispersion. The cell keeps the untreated lattice, so a modified layer can be strained. Energies have no zero-point, thermal or spin–orbit terms, and none is a barrier. Each slab's energy had a search for lower electronic states, spin-polarised ones included. Each gas is the lowest of a few shapes, in each functional's own lowest spin, which needn't be the measured ground state.", "starting_surface": "Rh₆₀, over 74.6 Å². The slab was cut from the bulk crystal, with 5 atomic layers. The lowest 2 are held at the bulk's places.", "search": "Basin hopping with short anneals, on the learned potentials PET-MAD-XS and PET-MAD-S (1.6), which have no spin, tried 14,987 structures, with the added atoms on the surface, in its bonds and beneath it. From the lowest, 200 more were tried on another learned potential. The lowest structures on like materials, at a lower coverage (repeated at other sites) and with other added elements were also tried here, first on a learned potential. The surface's own atoms could move, but none was added or lost. A structure didn't count if a molecule had come off, if two like added atoms had bonded, if one lay among the held atoms, or if it stood over 6 Å above the starting top. DFT calculated 16 of them and relaxed 11, with PET-MAD-S choosing the optimiser's steps. 4 others went uncalculated, for want of time. The lowest in this cell needn't be the real surface's form, nor one that it can reach.", "known_errors": "This kind's check against measurements passed for structures, and missed for energies and levels. In r²SCAN+rVV10, 25 bond lengths of adatoms on metals, Si and Ge were off by a mean 1.3% (0.03 Å), and the commonest site was right in all 30 layers, though for I on Ni(100) the lowest structure was a rebuilt one, and not the measured overlayer. It overbound H, O, Cl and I on metals by a mean 12% of the bond to the free atom (0.41 eV in 14 cases, against a mark of 8%), and by 28% in the four with a halogen. On those 14, rev-vdW-DF2 erred by 12% and RPBE by 5%. They take the lowest calculated coverage, which can be below the measured one. In r²SCAN+rVV10, eight changes of a work function, ionisation energy or electron affinity were off by a mean 38% (0.51 eV, against a mark of 25%), and 11 of 12 measured signs were right. The largest error was 87% (2.6 eV), for O on diamond, where the search found a rebuilt layer that the real surface needn't have. Against nine measured enthalpies of reactions among main-group gases, the bare electronic energies were off by a mean 2% (0.16 eV) in r²SCAN+rVV10, 8% in RPBE, 5% in rev-vdW-DF2 and 2% in HSE06. Against four of tungsten's fluorides, which also lack spin–orbit coupling, r²SCAN+rVV10 overbound by a mean 7% (0.9 eV). Removal energies haven't been checked against measurements, and aren't etch rates. They can jump by several eV between coverages, with how well the hole heals. Of about 1,600 whose remaining atoms another calculation also reached, a fifth were over 10% lower with the rest in its lowest known form. RPBE's removal energies can be far below the others'. In one test each on Si, TiN and HfO₂, relaxing the slabs in RPBE at its own volume raised them by 1, 5 and 19% (up to 0.65 eV), which closed under a fifth of that difference. A second search, twice as hard and from another seed, ended over 0.05 eV a cell above or below the first in 3 of 78 plain overlayers, and in 33 of 76 rebuilt layers. Those 33 differed by a median 3% of the mean reaction energy (0.04 eV), and four by over 10%. On the same structures and one k-point, VASP differed from our DFT code by a mean 0.7% in both 173 reaction energies (0.01 eV) and 100 removal energies (0.03 eV). Lower structures can still have been missed. A rebuilt layer's shift of levels depends on the structure that its search ended in, which all the methods share. In 76 such layers a second search moved it by a mean 22% (0.24 eV) in r²SCAN+rVV10, and by up to 2 eV, with a change of sign. It moved 78 plain overlayers' shifts by a mean 4%, and seven of those by 0.05 to 0.5 eV.", "doubts": ["Some of these results are doubtful; see the notes after them."], "lowest_structure_in_r²SCAN+rVV10": "Back bonds broken in the cell: 9. Added atoms that lie beneath a neighbour: 3. Atoms other than H, N, O, S and halogens that lie over 1.2 Å from the starting places that they best match: 1 Rh (up to 5.2 Å; 1 lifted by over 1.5 Å, and at most 3.6).", "reaction_energies_eV (negative is downhill)": [{"reaction": "1/2 Cl₂(g) → Cl(surface)", "mean_from_the_starting_surface": {"r²SCAN+rVV10": -1.6, "RPBE": -0.94, "rev-vdW-DF2": -1.39}, "methods_on_its_sign": "they agree", "mean_from_6_to_9_in_the_cell": {"r²SCAN+rVV10": -0.74, "RPBE": -0.41, "rev-vdW-DF2": -0.61}}, {"reaction": "Cl(g) → Cl(surface)", "mean_from_the_starting_surface": {"r²SCAN+rVV10": -2.91, "RPBE": -2.24, "rev-vdW-DF2": -2.81}, "methods_on_its_sign": "they agree"}, {"reaction": "HCl(g) → Cl(surface) + 1/2 H₂(g)", "mean_from_the_starting_surface": {"r²SCAN+rVV10": -0.64, "RPBE": -0.04, "rev-vdW-DF2": -0.53}, "methods_on_its_sign": "they agree"}], "taking_off_an_atom": {"about": "The energy to take one atom of the surface into the gas, alone or with ligands from within 5 Å. PET-MAD-S ranked up to 12 unlike atoms that have enough within that reach, mostly with only their own and the nearest others, and DFT relaxed what the easiest of those left behind. That had no further search, so each value is an upper bound on its reaction's energy in this cell. A lone atom was taken from a modified site. Bonds and moves are net changes, since a like atom can drop into the hole. Only these products were tried.", "from_this_surface": [{"leaves_as": "RhCl₂(g)", "its_unpaired_electrons_in_r²SCAN+rVV10": 3, "energy_eV": {"r²SCAN+rVV10": 2.72, "RPBE": 1.67, "rev-vdW-DF2": 2.72}, "methods_on_the_sign": "they agree", "bonds_cut": {"Rh–Cl": 3}, "net_bonds_gained_by_the_rest": {"Rh–Cl": 1}, "its_ligands": "It had 2 of its 2 ligands already.", "atoms_tried": 9, "largest_move_of_the_rest_Å": 0.78, "doubts": ["Some of these results are doubtful; see the notes after them."], "notes_on_the_results": {"doubts": ["It's magnetic in r²SCAN+rVV10 (4.6 μB over all atoms) but hardly or not at all in RPBE, so that may be r²SCAN's known excess of magnetism."]}}, {"leaves_as": "RhCl₃(g)", "its_unpaired_electrons_in_r²SCAN+rVV10": 2, "energy_eV": {"r²SCAN+rVV10": 2.84, "RPBE": 1.21, "rev-vdW-DF2": 2.68}, "methods_on_the_sign": "they agree", "bonds_cut": {"Rh–Cl": 3}, "net_bonds_gained_by_the_rest": {"Rh–Cl": 2}, "its_ligands": "It had 3 of its 3 ligands already.", "atoms_tried": 9, "largest_move_of_the_rest_Å": 1.46, "doubts": ["Some of these results are doubtful; see the notes after them."], "notes_on_the_results": {"doubts": ["It's magnetic in r²SCAN+rVV10 (4.8 μB over all atoms) but hardly or not at all in RPBE, so that may be r²SCAN's known excess of magnetism."]}}], "from_the_starting_surface": [{"leaves_as": "Rh(g)", "its_unpaired_electrons_in_r²SCAN+rVV10": 3, "energy_eV": {"r²SCAN+rVV10": 7.18, "RPBE": 6.11, "rev-vdW-DF2": 7.41}, "methods_on_the_sign": "they agree", "bonds_cut": {"Rh–Rh": 9}, "atoms_tried": 1, "largest_move_of_the_rest_Å": 0.04, "doubts": ["Some of these results are doubtful; see the notes after them."], "notes_on_the_results": {"doubts": ["It's magnetic in r²SCAN+rVV10 (10.7 μB over all atoms) but hardly or not at all in RPBE, so that may be r²SCAN's known excess of magnetism.", "In r²SCAN+rVV10 the program warned of: unconfirmed state.", "In RPBE the program warned of: unconfirmed state.", "In rev-vdW-DF2 the program warned of: unconfirmed state."]}}]}, "the_modified_layer": {"about": "All in r²SCAN+rVV10, as means over each group. For the surface's own atoms, two numbers are the values before and after the modification. Bonds are judged by distance. A back bond joins two of the starting surface's atoms, other than H and terminal groups, and counts as broken once it's 25% longer or another atom has gone into it. ICOHP (more negative for a stronger covalent bond, and not a bond energy) and the bond order ICOBI come from our DFT code's own, still provisional projection, and compare only between bonds of the same elements. Bader's charges are left out where their basins are in doubt. Löwdin's depend on the projection, and show only trends.", "added_atoms": [{"atoms": "4 Cl, bonded to 2 Rh", "height_over_those_Å": 1.92, "Bader_charge_e": -0.36, "Löwdin_charge_e": -0.21, "Cl–Rh": {"length_Å": 2.36, "range_Å": [2.32, 2.4], "ICOHP_eV": -2.33, "ICOBI": 0.35}}, {"atoms": "3 Cl, bonded to 2 Rh, with at least one of those over 0.6 Å above it", "height_over_those_Å": 0.5, "Bader_charge_e": -0.34, "Löwdin_charge_e": -0.16, "Cl–Rh": {"length_Å": 2.309, "range_Å": [2.22, 2.36], "ICOHP_eV": -2.71, "ICOBI": 0.41}}, {"atoms": "2 Cl, bonded to 1 Rh", "height_over_those_Å": 1.37, "Bader_charge_e": -0.38, "Löwdin_charge_e": -0.31, "Cl–Rh": {"length_Å": 2.254, "ICOHP_eV": -3.33, "ICOBI": 0.65}}], "lowest_and_highest_added_atom_over_the_starting_top_Å": [1.74, 4.94], "mean_distance_to_the_nearest_like_added_atom_Å": {"Cl": 3.25}, "the_surface's_atoms": [{"atoms": "11 Rh, bonded to 1 Cl of the added atoms", "rise_Å": -0.01, "Bader_charge_e": [-0.05, 0.18], "change_of_Löwdin_charge_e": 0.16, "size_of_the_Hirshfeld_moment_μB": [0.26, 0.01], "back_bonds_an_atom": {"before": 9.0, "kept": 8.5, "broken": 0.5}, "kept_back_bonds": {"to": "Rh", "length_Å": [2.668, 2.667], "ICOHP_eV": [-1.27, -1.22], "ICOBI": [0.254, 0.238]}}, {"atoms": "1 lifted Rh, bonded to 5 Cl of the added atoms", "rise_Å": 3.56, "Bader_charge_e": [-0.05, 1.0], "change_of_Löwdin_charge_e": 0.71, "size_of_the_Hirshfeld_moment_μB": [0.26, 0], "back_bonds_an_atom": {"before": 9.0, "kept": 0.0, "broken": 9.0}}], "broken_back_bonds_in_the_cell": 9, "the_cell's_net_and_summed_absolute_moments_μB": {"before": [8.81, 10.3], "after": [2.92, 4.5], "note": "3.7 of that last sum lies on the held atoms at the slab's back, and not in the modified layer."}}, "levels_eV": {"work_function_before_and_after": {"r²SCAN+rVV10": [5.24, 7.11], "RPBE": [4.99, 6.73], "rev-vdW-DF2": [5.44, 6.96]}, "its_change": {"r²SCAN+rVV10": 1.87, "RPBE": 1.75, "rev-vdW-DF2": 1.51}}, "other_structures": {"others_that_r²SCAN+rVV10_relaxed_to_within_0.01_to_0.2_eV_a_cell": 5, "some_with_other_sites_or_bonds (which needn't be the next lowest)": [{"r²SCAN+rVV10_energy_above_this_one_eV_a_cell": 0.57, "added_atoms": "3 Cl bonded to 1 Rh; 3 Cl bonded to 3 Rh, in an fcc hollow; 3 Cl bonded to 3 Rh, in an hcp hollow. Broken bonds of the surface's own: 0."}]}, "structure": {"about": "Relaxed in r²SCAN+rVV10, in Cartesian Å, and without its 36 deepest atoms.", "cell": [[9.279, 0.0, 0.0], [-4.639, 8.036, 0.0], [0.0, 0.0, 28.0]], "added": ["Cl -1.50 5.80 15.64", "Cl -1.05 2.59 15.61", "Cl 5.89 5.59 13.04", "Cl 6.30 2.31 13.04", "Cl -0.31 4.40 12.91", "Cl 0.39 0.81 12.67", "Cl -0.79 8.01 12.66", "Cl 2.71 3.51 12.60", "Cl 2.35 6.75 12.44"], "others": ["Rh -2.04 4.10 14.26", "Rh 6.21 2.68 10.75", "Rh 6.15 5.35 10.75", "Rh -0.76 1.37 10.70", "Rh 1.52 0.02 10.70", "Rh -0.77 4.04 10.70", "Rh -0.79 6.69 10.69", "Rh 3.86 1.31 10.69", "Rh 1.57 2.71 10.66", "Rh 3.87 4.00 10.65", "Rh 1.54 8.01 10.64", "Rh 3.83 6.65 10.64", "Rh -1.54 2.68 8.58", "Rh -1.55 5.36 8.57", "Rh 5.43 4.01 8.57", "Rh 0.78 6.66 8.57", "Rh 0.79 4.05 8.56", "Rh 5.40 6.69 8.55", "Rh 5.41 1.33 8.55", "Rh 3.08 5.35 8.55", "Rh 0.77 1.36 8.55", "Rh -1.56 8.02 8.54", "Rh 3.10 2.67 8.54", "Rh 7.72 0.01 8.53"]}, "notes_on_the_results": {"doubts": ["It's magnetic in r²SCAN+rVV10 (4.5 μB over all atoms) but hardly or not at all in RPBE, so that may be r²SCAN's known excess of magnetism.", "Of the starting surface: It's magnetic in r²SCAN+rVV10 (10.3 μB over all atoms) but hardly or not at all in RPBE, so that may be r²SCAN's known excess of magnetism."]}, "run_times": ["r²SCAN+rVV10 relaxation of the starting surface in our DFT code, with other functionals' single points (60 atoms): 2,460 s on 16 vCPUs (AMD EPYC).", "r²SCAN+rVV10 relaxations of a gas in our DFT code, with other functionals' single points, 7 runs (1 to 4 atoms): 29 to 3,196 s each on 8 vCPUs (AMD EPYC, AMD EPYC 9755).", "relaxations with the treatment undone, on the learned potential PET-MAD-S (1.6): 57 s on 32 vCPUs (Intel Xeon).", "r²SCAN+rVV10 relaxations of the surfaces that products leave behind, in our DFT code, with other functionals' single points, 2 runs (59 to 65 atoms): 1,596 to 7,814 s each on 32 vCPUs (AMD EPYC, Intel Xeon).", "basin hopping on the learned potentials PET-MAD-XS and PET-MAD-S (1.6), 2 runs (69 atoms): 1,464 to 1,669 s each on 16 vCPUs (AMD EPYC).", "random changes to structures, with no calculation: 7 s on 4 vCPUs (Intel Xeon).", "relaxations with a learned potential, and not DFT, 6 runs (69 atoms): 1 to 36 s each on one shared H100.", "r²SCAN+rVV10 relaxations of a coverage's candidates in our DFT code, with other functionals' single points (69 atoms): 18,378 s on 32 vCPUs (Intel Xeon).", "a look for atoms to remove, on the learned potential PET-MAD-S (1.6): 96 s on 32 vCPUs (AMD EPYC 9755)."]}